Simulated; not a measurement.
{"formula": "Sc2O2S", "space_group": "P6_3/mmc", "property": "lattice thermal conductivity", "of": {"temperature_K": 300}, "method": {"name": "the phonons' Boltzmann equation with three-phonon, four-phonon and isotope scattering, and wave-like tunnelling between branches, on forces from r²SCAN", "program": "The DFT code, phono3py 4.13 and FourPhonon 1.3, with our own scripts for the force constants", "known_error": "In our test of r²SCAN near 300 K on 44 crystals that are bonded in three dimensions, it lay typically 13% above single crystals' measured values and 50% above polycrystals', and one in ten was off by a factor of 2."}, "notes": ["The crystal is taken as perfectly ordered, and any mixing of its elements on one kind of site, as in a solid solution, would usually lower the conductivity, and greatly if their masses differ widely.", "The conductivity is a mean over directions, for the perfect lattice as it is at 0 K, whether or not that survives to this temperature.", "The force constants were fitted to the forces in 68 randomly displaced supercells, with Born charges found by perturbation theory with r²SCAN.", "The strongest bonds set the cubic forces' share, which says little of a loosely held atom.", "The carriers' medians are weighted by the heat that each mode carries, and that of the free path needn't be the product of the other two. These medians follow whichever modes still carry the heat, so more scattering can raise them.", "Branches are counted from the lowest at each wavevector.", "The phonons' mesh has 1,125 wavevectors, and a listed mode's share of the heat is that of all its equivalent wavevectors together. The modes nearest Γ also stand for the longer waves that the mesh misses, so their shares, and those of the lowest frequencies, depend on the mesh.", "Tunnelling between branches is in the conductivity, and is left out of the shares of the heat and of the medians.", "The grains' walls are taken to scatter every phonon. The values by axis within one grain have the bulk crystal's tunnelling.", "Wavevectors q are in the reciprocal axes of the conventional cell.", "The remaining notes are on the crystal's structure and ground state.", "The gap in r²SCAN is typically 20 to 30% too narrow, by our tests."], "structure": {"cell": {"a": 3.528, "c": 12.543}, "sites": [["Sc", "4f", "1/3", "2/3", 0.1065], ["O", "4f", "1/3", "2/3", 0.5652], ["S", "2b", 0, 0, 0.25]], "relaxed_in": "r²SCAN", "starting_structure": "a measured one from the Crystallography Open Database"}, "values": {"conductivity_W_per_m_K": 15, "conductivity_by_axis_W_per_m_K": {"a": 17, "b": 17, "c": 12}, "isotopically_pure_conductivity_W_per_m_K": 15, "conductivity_in_100_nm_grains_W_per_m_K": 11, "conductivity_by_axis_within_one_100_nm_grain_W_per_m_K": {"a": 12, "b": 12, "c": 7.8}, "frequency_below_which_heat_is_carried_in_100_nm_grains_cm-1": {"50%": 165, "90%": 304}, "percent_of_heat_by_the_lowest_three_branches_in_100_nm_grains": 43, "lattice_thermal_diffusivity_mm2_per_s": 6.1, "isochoric_heat_capacity_MJ_per_m3_K": 2.45, "heat_carriers": {"median_free_path_nm": 19, "median_speed_km_per_s": 3.9, "median_lifetime_ps": 5.0, "percent_of_heat_capacity_that_carries_half_the_heat": 3.5}, "frequency_below_which_heat_is_carried_cm-1": {"50%": 136, "90%": 279}, "percent_of_heat_by_frequency_cm-1": {"0 to 50": 13, "50 to 100": 21, "100 to 150": 21, "150 to 200": 19, "200 to 250": 11, "250 to 300": 7, "300 to 350": 3, "over 350": 5}, "percent_of_heat_by_branch": {"1": 20, "2": 16, "3": 17, "4": 9, "5": 8, "6": 5, "7 to 30": 25}, "modes_that_carry_the_most_heat": [{"branch": 3, "at": "q = (1/15, 0, 0)", "equivalent_wavevectors": 6, "frequency_cm-1": 58, "speed_km_per_s": 7.9, "lifetime_ps": 27, "percent_of_heat": 3.6}, {"branch": 2, "at": "q = (1/15, 0, 1/5)", "equivalent_wavevectors": 12, "frequency_cm-1": 41, "speed_km_per_s": 4.5, "lifetime_ps": 47, "percent_of_heat": 3.3}, {"branch": 3, "at": "q = (0, 0, 1/5)", "equivalent_wavevectors": 2, "frequency_cm-1": 44, "speed_km_per_s": 8.2, "lifetime_ps": 77, "percent_of_heat": 2.8}, {"branch": 3, "at": "q = (1/15, 0, 1/5)", "equivalent_wavevectors": 12, "frequency_cm-1": 73, "speed_km_per_s": 7.9, "lifetime_ps": 12, "percent_of_heat": 2.5}, {"branch": 1, "at": "q = (1/15, 0, 0)", "equivalent_wavevectors": 6, "frequency_cm-1": 28, "speed_km_per_s": 3.9, "lifetime_ps": 72, "percent_of_heat": 2.4}, {"branch": 1, "at": "q = (1/15, 0, 1/5)", "equivalent_wavevectors": 12, "frequency_cm-1": 38, "speed_km_per_s": 4.2, "lifetime_ps": 32, "percent_of_heat": 2.0}, {"branch": 4, "at": "q = (1/15, 1/15, 1/5)", "equivalent_wavevectors": 12, "frequency_cm-1": 108, "speed_km_per_s": 7.5, "lifetime_ps": 8.2, "percent_of_heat": 1.3}, {"branch": 2, "at": "q = (1/15, 0, 0)", "equivalent_wavevectors": 6, "frequency_cm-1": 34, "speed_km_per_s": 4.6, "lifetime_ps": 26, "percent_of_heat": 1.2}], "heat_capacity_weighted_anharmonic_linewidth_percent_of_frequency": 1.0, "cubic_forces_at_classical_thermal_displacements_percent_of_harmonic": 14, "four_phonon_percent_of_heat_carrying_phonons_scattering": 5, "tunnelling_percent_of_conductivity": 2}, "ground_state": {"method": "r²SCAN", "program": "dft", "energy_above_hull_meV_per_atom": 0, "magnetic_order": "none"}, "notes_on_the_results": {"notes": ["The conductivity would be 5% higher without four-phonon scattering, and 4% lower in the relaxation-time approximation.", "Our own correction for the longest sound waves, which phono3py's mesh samples poorly, gives 8% of the conductivity.", "By the fitted force constants, the lowest optical mode at Γ is 99 cm⁻¹, moving the atoms mostly perpendicular to c, with 77% of its kinetic energy on Sc and 23% on O; and the lowest mode of the waves that double the cell, at A, is 61 cm⁻¹, moving the atoms mostly perpendicular to c, with 63% of its kinetic energy on Sc, 21% on O and 16% on S.", "A separate calculation of its harmonic spectrum, by frozen waves, found no imaginary mode at its own wavevectors."]}, "run_times": {"this_property": ["Drawing of randomly displaced supercells: 1 s on 4 vCPUs (Intel Xeon).", "r²SCAN single point, 70 runs: from 8 s (30 atoms, 4 k-points) to 27 s (40 atoms, 8 k-points) on 4 vCPUs (AMD EPYC), summing to 18 min.", "r²SCAN single point, 2 runs (50 atoms, 12 k-points): 13 to 15 s each on 16 vCPUs (AMD EPYC).", "r²SCAN DFPT permittivity and Born charges with their ground state (10 atoms, 98 k-points, further k-points of its own for the field's response): 33 s on 4 vCPUs (AMD EPYC).", "phono3py and FourPhonon, phonon Boltzmann transport with three-phonon scattering and randomly sampled four-phonon processes, after a fit of force constants to given forces (10 atoms, 1,125 three-phonon q-points): 4.2 min on 16 vCPUs (AMD EPYC).", "Together these used 2.5 vCPU-hours."]}}